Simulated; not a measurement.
{"formula": "Sr6NiPt", "space_group": "P-31c", "property": "electric field gradients and quadrupole couplings", "method": {"name": "r²SCAN", "program": "our DFT code", "known_error": "These runs use our DFT code's usual PAW data, as the ground state did."}, "notes": ["The gradients are for atoms at rest. Vzz is the tensor's principal value of largest size. A coupling is the size of eQVzz/h, for the isotope's tabulated quadrupole moment Q (Stone, IAEA, INDC(NDS)-0833, 2021).", "Spin–orbit coupling is left out, which can move the gradients at and beside Pt. In our tests it moved some heavy elements' by next to nothing, and Bi's in Bi₂Se₃ by over half.", "We haven't compared a gradient at Pt with measurement, so the known error doesn't cover it.", "The gradients are those of the magnetic state, whose order, uneven filling of the orbitals or slight distortion can give a site a gradient or an asymmetry that the structure's symmetry forbids. Where it makes a site's atoms differ, the largest is given. An NQR line leaves out the hyperfine field of that order, which would split it."], "caution": "Some of these results are doubtful; see the notes after them.", "values": {"sites": {"Sr": {"Vzz_1e21_V_per_m2": -5.97, "asymmetry": 0.22, "isotope": "87Sr", "quadrupole_coupling_size_MHz": 44.0, "highest_NQR_line_MHz": 7.31}, "Ni": {"Vzz_1e21_V_per_m2": 0.47, "asymmetry": 0.0, "isotope": "61Ni", "quadrupole_coupling_size_MHz": 1.85, "highest_NQR_line_MHz": 0.924}, "Pt": {"Vzz_1e21_V_per_m2": 1.69, "asymmetry": 0.0, "Vzz_axis": "along c"}}}, "structure": {"cell": {"a": 7.38, "c": 14.22}, "sites": [["Sr", "12i", 0.0119, 0.3333, 0.1241], ["Ni", "2b", 0, 0, 0], ["Pt", "2c", "1/3", "2/3", 0.25]], "relaxed_in": "r²SCAN", "starting_structure": "a calculated one from the Alexandria database"}, "ground_state": {"method": "r²SCAN", "program": "our DFT code", "energy_above_hull_meV_per_atom": 56, "magnetic_order": "ferromagnetic", "kind_of_order_is_decided_in_this_method": false}, "notes_on_the_results": {"notes": ["At Pt, a coarser mesh of k-points changes the gradient by 7%.", "By Löwdin's projections in our DFT code, Pt's d orbitals hold 9.20 electrons, and dxy + dx²−y² − (dxz + dyz)/2 − dz² is +0.01, with z along the axis of Vzz. These counts move charge from anions to cations, so they compare only between sites with like neighbours, and to about 0.03 electron. A positive imbalance makes Vzz more positive, but uneven p orbitals, which aren't counted, often outweigh it.", "The gradient at Pt is what is left of large parts that cancel.", "The gradient at Ni is less sure than the known error says. In our repeats of gradients over 0.3 × 10²¹ V/m² that passed our other checks, our DFT code's and VASP's sizes differed by over a quarter at 17 of 48 sites of Ni, against 4% of the sites of most other elements.", "At Sr and Ni, a coarser mesh of k-points may change the gradient by up to a quarter, or by 0.04 × 10²¹ V/m² where it is small.", "The remaining notes are on the crystal's structure and ground state.", "The magnetic order is undecided, since no order with opposed spins was tried. DFT often gives a metal weak moments that the real one lacks, so this one's may not be real."]}, "run_times": {"this_property": ["Our DFT code, r²SCAN single point with electric field gradients (16 atoms, 405 k-points, spin-polarised): 2.9 min on 16 vCPUs (Intel Xeon).", "Our DFT code, r²SCAN single point with electric field gradients on a coarser k-mesh as a check (16 atoms, 196 k-points, spin-polarised): 4.5 min on 16 vCPUs (Intel Xeon).", "Our DFT code, r²SCAN single point, 2 runs (16 atoms, 196 k-points, spin-polarised): 1.8 to 9.8 min each on 16 vCPUs (AMD EPYC).", "Together these used 5.0 vCPU-hours."]}}